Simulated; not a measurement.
{"formula": "AgNO3", "space_group": "R3m", "property": "Seebeck coefficient against doping and temperature", "of": {"carriers": "holes"}, "method": {"name": "Boltzmann equation at a constant relaxation time, on HSE06's bands with spin–orbit coupling, as our own script fitted them to its levels and r²SCAN's", "program": "The DFT code and BoltzTraP2 26.3.1", "known_error": "In our only tests with gaps over 1 eV in r²SCAN, on three oxides and TiCoSb, whose gaps reach 2.2 eV, it fell short of all 14 measured coefficients, typically by a third."}, "notes": ["BoltzTraP2 interpolated the bands from 150 k-points that symmetry leaves distinct, and misses further points near the edges by about 1 meV.", "Each mass is that of one parabolic band with as many holes and the same conductivity or Seebeck coefficient.", "The values without an axis are for grains of all orientations side by side.", "While one sign of carrier conducts, the coefficient depends on how the relaxation time changes with energy, and not on its length. The second set of values has scattering in proportion to the density of states, which in doped crystals missed measurements by more, nearly always falling short, and sometimes had the wrong sign.", "Doping only moves the Fermi level in the static crystal's bands, which is crude at 10²¹ per cm³. Phonon drag and polarons are left out, and whether the crystal can be so doped or so heated isn't calculated.", "The remaining notes are on the crystal's structure and ground state.", "A real form can lie above another if it is made at high pressure or temperature. DFT can also misrank two forms, as r²SCAN puts rutile above anatase, and hcp Co above bcc.", "r²SCAN puts Cu's and Ag's filled d levels too high, so such a compound's gap is typically 0.8 to 1.5 eV too narrow, and can close."], "caution": "Some of these results are doubtful; see the notes after them.", "structure": {"cell": {"a": 5.087, "c": 8.172}, "sites": [["Ag", "3a", 0, 0, 0], ["N", "3a", 0, 0, 0.4203], ["O", "9b", 0.1423, 0.8577, 0.4179]], "relaxed_in": "r²SCAN", "starting_structure": "a calculated one from the Materials Project"}, "values": {"net_doping_per_cm3": [1e+18, 1e+19, 1e+20, 1e+21], "seebeck_coefficient_microvolt_per_K": {"300 K": [734, 536, 339, 155], "600 K": [817, 619, 421, 227], "900 K": [856, 658, 460, 263]}, "seebeck_coefficient_with_scattering_by_density_of_states_microvolt_per_K": {"300 K": [677, 479, 283, 103], "600 K": [762, 564, 366, 174], "900 K": [817, 619, 421, 227]}, "seebeck_coefficient_by_axis_microvolt_per_K": {"a": {"300 K": [734, 536, 339, 155], "600 K": [818, 619, 421, 228], "900 K": [857, 659, 461, 264]}, "c": {"300 K": [734, 536, 339, 155], "600 K": [809, 611, 413, 217], "900 K": [840, 642, 443, 245]}}, "conductivity_over_relaxation_time_1e18_per_ohm_m_s": {"300 K": [0.011, 0.11, 1.1, 10], "600 K": [0.0082, 0.082, 0.82, 7.7], "900 K": [0.0064, 0.064, 0.64, 6.1]}, "conductivity_over_relaxation_time_by_axis_1e18_per_ohm_m_s": {"a": {"300 K": [0.015, 0.15, 1.5, 14], "600 K": [0.012, 0.12, 1.1, 11], "900 K": [0.009, 0.09, 0.9, 8.6]}, "c": {"300 K": [0.0022, 0.022, 0.22, 2.1], "600 K": [0.0016, 0.016, 0.16, 1.5], "900 K": [0.0012, 0.012, 0.12, 1.1]}}, "fermi_level_below_the_valence_band_top_eV": {"300 K": [-0.16, -0.1, -0.04, 0.04], "600 K": [-0.38, -0.26, -0.14, -0.01], "900 K": [-0.62, -0.44, -0.26, -0.07]}, "conductivity_mass_in_electron_masses": {"300 K": [2.6, 2.6, 2.7, 2.8], "600 K": [3.4, 3.4, 3.4, 3.6], "900 K": [4.4, 4.4, 4.4, 4.6]}, "seebeck_mass_in_electron_masses": {"300 K": [6.4, 6.4, 6.4, 6.4], "600 K": [6.1, 6.1, 6.1, 6.0], "900 K": [5.5, 5.5, 5.5, 5.4]}, "highest_power_factor_over_relaxation_time_1e10_W_per_m_K2_s": {"300 K": 24, "600 K": 40, "900 K": 42}, "doping_at_that_power_factor_per_cm3": {"300 K": 1e+21, "600 K": 1e+21, "900 K": 1e+21}, "seebeck_coefficient_at_that_power_factor_microvolt_per_K": {"300 K": 155, "600 K": 227, "900 K": 263}, "gap_of_these_bands_eV": 3.46}, "ground_state": {"method": "r²SCAN", "program": "dft", "energy_above_hull_meV_per_atom": 24, "magnetic_order": "none"}, "notes_on_the_results": {"notes": ["The bands are r²SCAN's, corrected by a fit to HSE06's own levels at 64 k-points. Near the edges the fit misses a point that is left out of it by about 1 meV, on average.", "The bands have a gap of 3.46 eV, against a gap of 2.05 eV in r²SCAN with spin–orbit coupling.", "Within 0.3 eV of their top, the valence bands have maxima at the zone-boundary point k = (0.5, 0, 0.5) (3 valleys). Here k is in the reciprocal axes of the conventional cell. Valleys with a barrier of under 15 meV between them count as one.", "The highest power factor is sought among the dopings of 10¹⁷ to 10²¹ per cm³ that give the coefficient the carriers' own sign, and leave the Fermi level within 0.5 eV of the gap. At 300, 600 and 900 K it is still rising at one of those limits.", "The remaining notes are on the crystal's structure and ground state.", "The crystal lies 24 meV per atom above another structure of this formula, one from the Materials Project in space group Pbca."]}, "run_times": {"this_property": ["r²SCAN+SOC single point with band energies, 4 runs (5 atoms, 175 k-points): from 18 s (bands at 8 k-points) to 40 s (bands at 97 k-points) on 4 vCPUs (Intel Xeon), summing to 1.9 min.", "Gaussian-process model of a hybrid's correction to the bands, 3 runs: 1 to 2 s each on 4 vCPUs (AMD EPYC), summing to 5 s.", "HSE06+SOC single point with band energies, 2 runs (5 atoms, 108 k-points, light settings): 55 s (bands at 28 k-points) and 70 s (bands at 20 k-points) on 16 vCPUs (Intel Xeon).", "BoltzTraP2, band interpolation and Boltzmann transport (5 atoms, 10 bands, 150 irreducible k-points): 7 s on 4 vCPUs (AMD EPYC).", "BoltzTraP2, band interpolation and search for valleys (5 atoms, 10 bands, 150 irreducible k-points): 2 s on 4 vCPUs (AMD EPYC).", "Together these used 42 vCPU-minutes."]}}